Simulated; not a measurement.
{"formula": "CsCo2Se2", "space_group": "I4/mmm", "property": "magnetic ordering temperature, exchange couplings and magnons", "method": {"name": "r²SCAN fit to collinear orders' energies, with a classical Monte Carlo", "program": "The DFT code and UppASD 6.0.2", "known_error": "On insulators in our tests, it came within a quarter of the measured ordering temperature for 8 of 17, and was mostly too high."}, "notes": ["Those differ slightly, which adds to the error of any difference between the runs, and can by itself fail a check.", "These values belong to the calculated collinear order, which may well not be the real one, and another order would have others.", "The couplings are from the energies of collinear orders, with the relaxed crystal held. 14 runs were made, in cells of up to 20 atoms. The k-meshes have 48 to 243 points. The order's distortion, which is averaged out of the structure, is left out of these runs too. It lowers the calculated order, so the model can understate that order's stability and its ordering temperature.", "The Curie–Weiss temperature is much rougher than an ordering temperature, and can have the wrong sign where couplings compete.", "With the same couplings, quantum spins S would have mean-field and Curie–Weiss temperatures (S + 1)/S times as large as these classical ones.", "The remaining notes are on the crystal's structure and ground state.", "r²SCAN's large moments can open a gap in a chalcogenide or pnictide of Fe, Co or Ni that is really a metal, as FeSe is, though a real gap may also be over twice as wide.", "r²SCAN can choose the wrong magnetic order, or give one to a crystal that really has none.", "r²SCAN puts the magnetic metals Cr, Fe and Co too low in energy beside many of their compounds, so this crystal's energy above the hull may be too high."], "caution": "Some of these results are doubtful; see the notes after them.", "values": {"neel_temperature_K": null}, "structure": {"cell": {"a": 3.894, "c": 15.404}, "sites": [["Cs", "2a", 0, 0, 0], ["Co", "4d", 0, 0.5, 0.25], ["Se", "4e", 0, 0, 0.3464]], "relaxed_in": "r²SCAN", "starting_structure": "a calculated one from the Materials Project"}, "measured": ["The measured magnetic order is antiferromagnetic, in an A-type pattern, at 10 K, by neutron diffraction, on a single crystal (Liu et al., arXiv:1811.00243, 2018).", "The measured Néel temperature is 78.1 K, by neutron diffraction, on a single crystal (Liu et al., arXiv:1811.00243, 2018).", "Another published value of the Néel temperature is about 66 K, by magnetic susceptibility, on a single crystal (von Rohr et al., arXiv:1605.01113, 2016).", "A real order can be non-collinear, or repeat over a longer distance than any of the few arrangements that are calculated."], "ground_state": {"method": "r²SCAN", "program": "dft", "energy_above_hull_meV_per_atom": 68, "magnetic_order": "antiferromagnetic"}, "notes_on_the_results": {"notes": ["The fit is too poor for any of the figures below to be given as a value. Such a misfit comes from couplings of more than two spins, from orbitals that are filled differently in different orders, or from longer couplings than could be fitted.", "They are fitted to E = −Σ J e·e over pairs of unit vectors, so a positive J favours parallel spins. There are 5 couplings, out to 7.7 Å, which take in those of longer bonds. Of the couplings, 3 are too small to tell from none, and taken as none. The fit misses the energies by 18 meV per spin, where those energies span 240 meV per spin. The spins are Co 2.5 μB, by the orders' net moments.", "The chief couplings in meV, each with the first atom's number of such neighbours and how their spins lie: Co–Co +52.8 (4 at 2.75 Å, 25% opposed), −16.1 (4 at 5.51 Å, half opposed).", "All of one atom's couplings add up to: Co +106 meV. In such a sum each counts as positive where it favours this order. In the model, parallel spins lie 21 meV per spin below this order, with the structure held.", "Cooled in UppASD, the model ends in a spiral or canted state, 23 meV per spin below this order. That gain is 30.0% of the cooled state's energy. In that state the Co–Co pairs at 2.75 Å that are opposed in this order have a mean cosine of +0.80, and the Co–Co pairs at 5.51 Å that are opposed in this order have a mean cosine of +0.29. The gain is under twice what the fit misses its own energies by, so it doesn't show which state is really lower.", "In a classical Monte Carlo (UppASD) the cooled state orders at 59 K, against 583 K in mean field. That state isn't the collinear order that was calculated. In one direction its order has next to no stiffness, since its layers or chains are hardly coupled or since couplings cancel, and a lone layer or chain of such spins never quite orders. So the Monte Carlo's figure is only an estimate: the temperature at which the order spreads across the finite sample that was simulated, or across one of its layers. Whether and where the real crystal orders would depend on its anisotropy and on quantum fluctuations, which are left out. The Curie–Weiss temperature is +568 K.", "The remaining notes are on the crystal's structure and ground state.", "In its magnetic order, a distortion strains the crystal by up to 0.4% and shifts atoms by up to 0.09 Å, which is averaged out in the structure that is given."]}, "run_times": {"this_property": ["r²SCAN single point, 4 runs (20 atoms, 48 k-points, spin-polarised): 15 to 17 s each on 16 vCPUs (AMD EPYC), summing to 64 s.", "r²SCAN single point, 7 runs (spin-polarised): from 17 s (5 atoms, 243 k-points) to 33 s (10 atoms, 120 k-points) on 4 vCPUs (AMD EPYC), summing to 2.9 min.", "r²SCAN single point, 3 runs (10 atoms, spin-polarised): from 23 s (98 k-points) to 55 s (120 k-points) on 4 vCPUs (AMD EPYC), summing to 2.2 min.", "UppASD, classical Heisenberg Monte Carlo temperature scan with the model's ground state (8 spins and 32 couplings per cell, supercells of some thousands of spins): 87 s on 16 vCPUs (Intel Xeon).", "Together these used 61 vCPU-minutes."]}}